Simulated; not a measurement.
{"formula": "Li2CuPtO4", "space_group": "P2/m", "property": "band gap", "method": {"name": "HSE06, without phonons or spin–orbit coupling, but for the values that name the coupling", "program": "dft", "known_error": "In our tests on nine magnetic oxides of copper, HSE06's gap was always wider than the measured one, by 1.4 eV on average."}, "notes": ["Whether the gap is direct is judged in the zone of the magnetic cell, which is 4 times as large as the crystal's primitive cell and folds its bands.", "Excitations within a partly filled d shell can absorb light far below this gap.", "That is with the moments along c, and is only an estimate, since a magnet's band edges may be other states in the two methods.", "The remaining notes are on the crystal's structure and ground state.", "r²SCAN binds monovalent Cu in oxides too weakly against divalent Cu and the metal, by about 0.1 eV for each Cu atom in our test against measurement. So it makes Cu₂O unstable against CuO and Cu, though the real one is stable.", "r²SCAN can choose the wrong magnetic order, or give one to a crystal that really has none."], "caution": "The crystal's structure or ground state is in some doubt; see the notes after the results.", "values": {"band_gap_eV": 3.1, "gap_type": "indirect", "least_direct_gap_eV": 3.26, "band_gap_with_spin_orbit_eV": 3.1, "sizes_of_the_largest_moments_within_atomic_spheres_μB": {"Cu": 0.72, "O": 0.14}}, "structure": {"cell": {"a": 5.302, "b": 2.927, "c": 5.665, "beta": 118.57}, "sites": [["Li", "1a", 0, 0, 0], ["Li", "1h", 0.5, 0.5, 0.5], ["Cu", "1c", 0, 0, 0.5], ["Pt", "1e", 0.5, 0.5, 0], ["O", "2m", 0.447, 0, 0.2197], ["O", "2n", 0.0675, 0.5, 0.7568]], "relaxed_in": "r²SCAN", "starting_structure": "a calculated one from the Alexandria database"}, "ground_state": {"method": "r²SCAN", "program": "dft", "energy_above_hull_meV_per_atom": 41, "band_gap_eV": 1.31, "band_gap_with_spin_orbit_eV": 1.31, "magnetic_order": "antiferromagnetic"}, "notes_on_the_results": {"notes": ["Spin–orbit coupling doesn't change the gap in r²SCAN on this structure, and so is taken not to change HSE06's.", "The remaining notes are on the crystal's structure and ground state.", "In rougher runs, whose k-points may differ, another magnetic order lies only 2.3 meV per Cu above the one that is given, and has a gap in r²SCAN that is about 0.4 eV narrower.", "A non-collinear magnetic order, of which none was calculated, is likely to be lower.", "In its magnetic order, a distortion shifts atoms by up to 0.07 Å, which is averaged out in the structure that is given."]}, "run_times": {"this_property": ["HSE06 single point with band energies (32 atoms, 24 k-points, bands at 7 k-points, spin-polarised): 2.1 min on 16 vCPUs (Intel Xeon)."]}}